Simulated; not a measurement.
{"formula": "Fe2GeO5", "space_group": "P-1", "property": "surface energy and band edges", "of": {"face": "(0 1 0)", "termination": "Fe2O4, with FeGe2O4 at 1.26 Å beneath it as cut"}, "method": {"name": "r²SCAN+U (U = 2.5 eV on Fe) on a slab, with HSE06 for the band edges that are marked so", "program": "dft", "known_error": "Magnets with a gap are untested, and on ten faces of other crystals ionisation energies were on average 0.8 eV too low in r²SCAN and 0.4 eV off in HSE06, and up to 1.7 and 1.1 too low. No slab in those tests had a U."}, "notes": ["The slab was started in the crystal's magnetic order, and no other was tried at the face.", "The band edges are the crystal's own, and leave out the face's states in the gap.", "The moments are sizes, for each element's outermost atoms, however deep those lie. Each is within a sphere whose radius is about 0.4 of its atom's shortest bond, so a change in that bond at the face changes the value by that alone.", "The cut breaks 16.1 Fe–O (2.04 to 2.12 Å) bonds per nm², for the two new faces together.", "With a U, the d or f electrons at a face may have several states, and no other was sought.", "The slab is bare and stoichiometric. A learned potential (PET-OMat) chose its cut and starting positions, from which r²SCAN+U relaxed it, with its middle held. A reconstruction may have been missed.", "The remaining notes are on the crystal's structure and ground state.", "In our tests on oxides, the gap in r²SCAN with a U missed measured ones by 0.5 eV on average, and was about as often too wide as too narrow.", "r²SCAN+U can choose the wrong magnetic order, or give one to a crystal that really has none."], "caution": "The crystal's structure or ground state is in some doubt; see the notes after the results.", "values": {"surface_energy_J_per_m2": 1.0, "ionisation_energy_eV": 6.44, "electron_affinity_eV": 4.44, "ionisation_energy_hse06_eV": 7.16, "electron_affinity_hse06_eV": 4.2, "gap_at_face_eV": 1.88, "filled_surface_states_above_valence_top_eV": 0.11, "tensile_surface_stress_averaged_over_directions_N_per_m": -1.1, "outer_atoms_move_out_from_slab_middle_A": {"O": 0.0, "Fe": {"least": -0.36, "greatest": -0.23}}, "moment_within_spheres_of_topmost_atoms_μB": {"Fe": 3.77}, "their_moment_within_spheres_in_the_crystal_μB": {"Fe": 3.98}}, "structure": {"cell": {"a": 5.939, "b": 7.556, "c": 8.384, "alpha": 74.11, "beta": 90.43, "gamma": 78.92}, "sites": [["Fe", "2i", 0.0402, 0.3327, 0.2962], ["Fe", "2i", 0.1348, 0.905, 0.3827], ["Fe", "2i", 0.3308, 0.1131, 0.0795], ["Fe", "2i", 0.4503, 0.7049, 0.6984], ["Ge", "2i", 0.2101, 0.7035, 0.0626], ["Ge", "2i", 0.3163, 0.2889, 0.6662], ["O", "2i", 0.0337, 0.2948, 0.0566], ["O", "2i", 0.0706, 0.2827, 0.5522], ["O", "2i", 0.1378, 0.8775, 0.6301], ["O", "2i", 0.1632, 0.8949, 0.1497], ["O", "2i", 0.2614, 0.4982, 0.7281], ["O", "2i", 0.2591, 0.5014, 0.235], ["O", "2i", 0.3168, 0.1251, 0.3139], ["O", "2i", 0.3733, 0.1047, 0.8519], ["O", "2i", 0.4419, 0.7148, 0.9345], ["O", "2i", 0.4465, 0.7281, 0.4558]], "relaxed_in": "r²SCAN+U (U = 2.5 eV on Fe)", "starting_structure": "a calculated one from the Materials Cloud three-dimensional crystals database, as copied in the data set Massive Atomic Diversity", "slab": {"atoms": 96, "thickness_A": 21.4, "surface_cell": {"a": 5.94, "b": 8.38, "gamma": 89.6}}}, "ground_state": {"method": "r²SCAN+U", "program": "dft", "energy_above_hull_meV_per_atom": 28, "magnetic_order": "ferrimagnetic"}, "notes_on_the_results": {"notes": ["The remaining notes are on the crystal's structure and ground state.", "Its opposed Fe moments are equal, as in an antiferromagnet, and it counts as ferrimagnetic only because no symmetry relates their sites.", "In rougher runs, whose k-points may differ, another magnetic order lies only 2.0 meV per Fe above the one that is given, and has a gap in r²SCAN+U that is about 0.3 eV wider."]}, "run_times": {"this_property": ["The learned potential PET-OMat, first guess at the structure, which DFT may not use (32 atoms): 11 s on 4 vCPUs (AMD EPYC).", "The learned potential PET-OMat, screening and relaxations of candidate slabs, 4 runs: from 98 s (at most 96 atoms, 1 face) to 9.3 min (at most 96 atoms, 12 faces) on 16 vCPUs (AMD EPYC), summing to 19 min.", "r²SCAN+U relaxation in a fixed cell, 6 runs (spin-polarised, cell with vacuum): from 34 s (64 atoms, 9 k-points, 5 steps) to 92 s (96 atoms, 6 k-points, 6 steps) on 16 vCPUs, summing to 5.9 min.", "r²SCAN+U single point, 12 runs (spin-polarised): from 14 s (32 atoms, 48 k-points) to 2.2 min (96 atoms, 12 k-points, cell with vacuum) on 16 vCPUs, summing to 10 min.", "r²SCAN+U single point with band energies, 4 runs (spin-polarised): from 13 s (32 atoms, 24 k-points, bands at 1 k-point) to 5.7 min (96 atoms, 12 k-points, bands at 29 k-points, cell with vacuum) on 16 vCPUs, summing to 13 min.", "HSE06 single point with band energies (32 atoms, 24 k-points, bands at 2 k-points, spin-polarised): 58 s on 16 vCPUs (AMD EPYC).", "HSE06 single point, 3 runs (64 atoms, 6 k-points, spin-polarised, cell with vacuum): 2.6 to 5.8 min each on 16 vCPUs, summing to 11 min.", "Together these used 16 vCPU-hours.", "These runs were for 3 cuts of its faces together."]}}